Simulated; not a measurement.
{"material": "amorphous Sc₀.₆Zr₀.₄O₁.₇ on GaN", "family": "amorphous insulators on GaN and silicon carbide", "design": {"channel": "GaN", "host": "Sc", "guest": "Zr", "share": 0.4, "nitrogen": 0}, "what": "one periodic stack of amorphous Sc₀.₆Zr₀.₄O₁.₇ and GaN(0001), with two interfaces", "formula": "Ga120Sc24Zr16H18N120O77", "method": "Quenched from the melt with the learned potential PET-MAD, and partly relaxed in r²SCAN with the channel's inner planes held. The barriers use this stack's line-up, HSE06 edges for the channel, and dielectric-dependent PBE0 edges for the vibrating glass. The channel is two mirrored halves, whose backs are capped with hydrogen and face each other across a gap.", "check_against_measurements": {"summary": "Barriers for holes were compared with 18 photoemission values from three groups, mostly of simple oxides on GaN. A change of insulator within one group's values was 0.63 eV off, against 1.03 eV for predicting no change, but among the metal oxides alone it was hardly better than predicting no change. Barriers for electrons failed the same check (1.6 eV off, no better than no change), and oxynitrides, the interface's own dipole and the other properties are unchecked.", "properties": {"barrier for holes": {"bar": "missed, with an error in a change of 0.63 eV, where 0.5 was allowed and predicting no change gives 1.03", "least_change_taken_as_resolved": "0.65 eV"}}, "failed": {"barrier for electrons": "an error in a change of 1.63 eV, against a bar of 0.50 and 1.60 for predicting no change"}}, "known_limit": "Against 12 measured cases on GaN and SiC, ten of this method's conduction edges were within about 0.8 eV, as often high as low. MgO's was about 3 eV too low, and that of an oxide of Al and Ti 1.5 eV too high. So a change in the barrier for electrons between insulators was no better than predicting none.", "caveats": ["By our own rule, a cell is partly crystallised if its cations' strongest Bragg peak is over half a perfect crystal's. Glassy ones have 0.15 to 0.4 of it, and some lie between.", "The hybrid's gaps of these glasses can miss those of real films by about 2 eV either way. Silica's is 9.9 eV against a measured 8.9 (Afanas'ev and Stesmans, 2000), and MgO's barriers on GaN are 2.3 eV for holes and 0.1 for electrons, against a measured 1.2 and 2.8 (Supardan and colleagues, 2019)."], "quench_ps": 13.8, "partly_crystallised": false, "strongest_bragg_peak_of_the_cations": 0.288, "barriers_ev": {"electrons": 1.175, "holes": 1.306}, "r2scan_gap_at_one_k_point_ev": 2.345, "largest_force_left_ev_angstrom": 0.032, "structure_from_learned_potential": {"lattice_angstrom": [[9.567, 5.524, 0.0], [-9.567, 5.524, 0.0], [0.0, 0.0, 44.389]], "sites_fractional": [["Ga", 0.9989, 0.4944, 0.6333], ["Ga", 0.1641, 0.8283, 0.6323], ["Ga", 0.0023, 0.0038, 0.6295], ["Ga", 0.1685, 0.3327, 0.6314], ["Ga", 0.3326, 0.665, 0.6323], ["Ga", 0.3316, 0.1623, 0.6321], ["Ga", 0.5016, 0.4984, 0.6318], ["Ga", 0.6701, 0.8343, 0.6335], ["Ga", 0.498, 0.0017, 0.6334], ["Ga", 0.668, 0.3339, 0.6329], ["Ga", 0.8347, 0.6686, 0.6333], ["Ga", 0.83, 0.1638, 0.6331], ["N", 0.1651, 0.662, 0.6181], ["N", 0.3312, 0.9946, 0.6175], ["N", 0.1699, 0.1689, 0.6168], ["N", 0.3349, 0.5005, 0.6174], ["N", 0.501, 0.834, 0.6194], ["N", 0.4999, 0.3303, 0.6182], ["N", 0.6684, 0.6672, 0.6183], ["N", 0.8316, 0.0001, 0.6172], ["N", 0.6648, 0.1659, 0.6181], ["N", 0.8354, 0.5021, 0.6188], ["N", 0.0002, 0.8327, 0.6178], ["N", 0.9986, 0.3292, 0.618], ["Ga", 0.1664, 0.6658, 0.5739], ["Ga", 0.3333, 0.999, 0.5737], ["Ga", 0.1676, 0.1675, 0.5732], ["Ga", 0.3336, 0.5002, 0.5736], ["Ga", 0.5004, 0.8337, 0.5745], ["Ga", 0.5001, 0.3328, 0.574], ["Ga", 0.6672, 0.6671, 0.574], ["Ga", 0.8324, 0.0002, 0.5736], ["Ga", 0.6663, 0.1664, 0.574], ["Ga", 0.8338, 0.5005, 0.5743], ["Ga", 1.0, 0.8326, 0.5737], ["Ga", 0.9996, 0.3326, 0.574], ["N", 0.0, 0.5, 0.5592], ["N", 0.1667, 0.8333, 0.5592], ["N", 0.0, 0.0, 0.5592], ["N", 0.1667, 0.3333, 0.5592], ["N", 0.3333, 0.6667, 0.5592], ["N", 0.3333, 0.1667, 0.5592], ["N", 0.5, 0.5, 0.5592], ["N", 0.6667, 0.8333, 0.5592], ["N", 0.5, 0.0, 0.5592], ["N", 0.6667, 0.3333, 0.5592], ["N", 0.8333, 0.6667, 0.5592], ["N", 0.8333, 0.1667, 0.5592], ["Ga", 0.0, 0.5, 0.5151], ["Ga", 0.1667, 0.8333, 0.5151], ["Ga", 0.0, 0.0, 0.5151], ["Ga", 0.1667, 0.3333, 0.5151], ["Ga", 0.3333, 0.6667, 0.5151], ["Ga", 0.3333, 0.1667, 0.5151], ["Ga", 0.5, 0.5, 0.5151], ["Ga", 0.6667, 0.8333, 0.5151], ["Ga", 0.5, 0.0, 0.5151], ["Ga", 0.6667, 0.3333, 0.5151], ["Ga", 0.8333, 0.6667, 0.5151], ["Ga", 0.8333, 0.1667, 0.5151], ["N", 0.1667, 0.6667, 0.5006], ["N", 0.3333, 1.0, 0.5006], ["N", 0.1667, 0.1667, 0.5006], ["N", 0.3333, 0.5, 0.5006], ["N", 0.5, 0.8333, 0.5006], ["N", 0.5, 0.3333, 0.5006], ["N", 0.6667, 0.6667, 0.5006], ["N", 0.8333, 1.0, 0.5006], ["N", 0.6667, 0.1667, 0.5006], ["N", 0.8333, 0.5, 0.5006], ["N", 0.0, 0.8333, 0.5006], ["N", 1.0, 0.3333, 0.5006], ["Ga", 0.1667, 0.6667, 0.4566], ["Ga", 0.3333, 1.0, 0.4566], ["Ga", 0.1667, 0.1667, 0.4566], ["Ga", 0.3333, 0.5, 0.4566], ["Ga", 0.5, 0.8333, 0.4566], ["Ga", 0.5, 0.3333, 0.4566], ["Ga", 0.6667, 0.6667, 0.4566], ["Ga", 0.8333, 1.0, 0.4566], ["Ga", 0.6667, 0.1667, 0.4566], ["Ga", 0.8333, 0.5, 0.4566], ["Ga", 0.0, 0.8333, 0.4566], ["Ga", 1.0, 0.3333, 0.4566], ["N", 0.0, 0.5, 0.4421], ["N", 0.1667, 0.8333, 0.4421], ["N", 0.0, 0.0, 0.4421], ["N", 0.1667, 0.3333, 0.4421], ["N", 0.3333, 0.6667, 0.4421], ["N", 0.3333, 0.1667, 0.4421], ["N", 0.5, 0.5, 0.4421], ["N", 0.6667, 0.8333, 0.4421], ["N", 0.5, 0.0, 0.4421], ["N", 0.6667, 0.3333, 0.4421], ["N", 0.8333, 0.6667, 0.4421], ["N", 0.8333, 0.1667, 0.4421], ["Ga", 0.0, 0.5, 0.398], ["Ga", 0.1667, 0.8333, 0.398], ["Ga", 0.0, 0.0, 0.398], ["Ga", 0.1667, 0.3333, 0.398], ["Ga", 0.3333, 0.6667, 0.398], ["Ga", 0.3333, 0.1667, 0.398], ["Ga", 0.5, 0.5, 0.398], ["Ga", 0.6667, 0.8333, 0.398], ["Ga", 0.5, 0.0, 0.398], ["Ga", 0.6667, 0.3333, 0.398], ["Ga", 0.8333, 0.6667, 0.398], ["Ga", 0.8333, 0.1667, 0.398], ["N", 0.1667, 0.6667, 0.3836], ["N", 0.3333, 1.0, 0.3836], ["N", 0.1667, 0.1667, 0.3836], ["N", 0.3333, 0.5, 0.3836], ["N", 0.5, 0.8333, 0.3836], ["N", 0.5, 0.3333, 0.3836], ["N", 0.6667, 0.6667, 0.3836], ["N", 0.8333, 1.0, 0.3836], ["N", 0.6667, 0.1667, 0.3836], ["N", 0.8333, 0.5, 0.3836], ["N", 0.0, 0.8333, 0.3836], ["N", 1.0, 0.3333, 0.3836], ["H", 0.3333, 1.0, 0.3606], ["H", 0.1667, 0.1667, 0.3606], ["H", 0.3333, 0.5, 0.3606], ["H", 0.5, 0.8333, 0.3606], ["H", 0.6667, 0.6667, 0.3606], ["H", 0.6667, 0.1667, 0.3606], ["H", 0.8333, 0.5, 0.3606], ["H", 0.0, 0.8333, 0.3606], ["H", 1.0, 0.3333, 0.3606], ["Ga", 0.9989, 0.4989, 0.0001], ["Ga", 0.1678, 0.833, 0.9996], ["Ga", 0.9959, 0.9982, 0.9984], ["Ga", 0.1673, 0.3307, 0.9996], ["Ga", 0.3303, 0.6639, 0.0011], ["Ga", 0.3327, 0.1636, 0.9984], ["Ga", 0.4994, 0.499, 0.9999], ["Ga", 0.6624, 0.8292, 0.0018], ["Ga", 0.4993, 0.9995, 0.0003], ["Ga", 0.6656, 0.3347, 0.9978], ["Ga", 0.8348, 0.6672, 0.0002], ["Ga", 0.8327, 0.165, 0.0008], ["N", 0.1635, 0.6642, 0.0147], ["N", 0.3329, 1.0, 0.0146], ["N", 0.1655, 0.1633, 0.0136], ["N", 0.332, 0.4971, 0.0145], ["N", 0.4966, 0.8317, 0.0149], ["N", 0.4989, 0.3314, 0.0132], ["N", 0.6665, 0.6639, 0.0148], ["N", 0.8304, 0.9978, 0.0146], ["N", 0.6675, 0.1695, 0.0139], ["N", 0.8319, 0.4972, 0.014], ["N", 0.0014, 0.8352, 0.0137], ["N", 0.0004, 0.3326, 0.014], ["Ga", 0.1661, 0.6665, 0.0586], ["Ga", 0.3332, 0.0003, 0.0583], ["Ga", 0.1667, 0.166, 0.0578], ["Ga", 0.3331, 0.4993, 0.0585], ["Ga", 0.4995, 0.8335, 0.0588], ["Ga", 0.5, 0.3327, 0.0578], ["Ga", 0.6668, 0.6659, 0.0586], ["Ga", 0.8336, 0.9999, 0.0585], ["Ga", 0.6669, 0.1676, 0.0581], ["Ga", 0.8329, 0.4991, 0.0581], ["Ga", 0.0006, 0.834, 0.0579], ["Ga", 0.0004, 0.3336, 0.0583], ["N", 0.0, 0.5, 0.0729], ["N", 0.1667, 0.8333, 0.0729], ["N", 0.0, 0.0, 0.0729], ["N", 0.1667, 0.3333, 0.0729], ["N", 0.3333, 0.6667, 0.0729], ["N", 0.3333, 0.1667, 0.0729], ["N", 0.5, 0.5, 0.0729], ["N", 0.6667, 0.8333, 0.0729], ["N", 0.5, 0.0, 0.0729], ["N", 0.6667, 0.3333, 0.0729], ["N", 0.8333, 0.6667, 0.0729], ["N", 0.8333, 0.1667, 0.0729], ["Ga", 0.0, 0.5, 0.117], ["Ga", 0.1667, 0.8333, 0.117], ["Ga", 0.0, 0.0, 0.117], ["Ga", 0.1667, 0.3333, 0.117], ["Ga", 0.3333, 0.6667, 0.117], ["Ga", 0.3333, 0.1667, 0.117], ["Ga", 0.5, 0.5, 0.117], ["Ga", 0.6667, 0.8333, 0.117], ["Ga", 0.5, 0.0, 0.117], ["Ga", 0.6667, 0.3333, 0.117], ["Ga", 0.8333, 0.6667, 0.117], ["Ga", 0.8333, 0.1667, 0.117], ["N", 0.1667, 0.6667, 0.1314], ["N", 0.3333, 1.0, 0.1314], ["N", 0.1667, 0.1667, 0.1314], ["N", 0.3333, 0.5, 0.1314], ["N", 0.5, 0.8333, 0.1314], ["N", 0.5, 0.3333, 0.1314], ["N", 0.6667, 0.6667, 0.1314], ["N", 0.8333, 1.0, 0.1314], ["N", 0.6667, 0.1667, 0.1314], ["N", 0.8333, 0.5, 0.1314], ["N", 0.0, 0.8333, 0.1314], ["N", 1.0, 0.3333, 0.1314], ["Ga", 0.1667, 0.6667, 0.1755], ["Ga", 0.3333, 1.0, 0.1755], ["Ga", 0.1667, 0.1667, 0.1755], ["Ga", 0.3333, 0.5, 0.1755], ["Ga", 0.5, 0.8333, 0.1755], ["Ga", 0.5, 0.3333, 0.1755], ["Ga", 0.6667, 0.6667, 0.1755], ["Ga", 0.8333, 1.0, 0.1755], ["Ga", 0.6667, 0.1667, 0.1755], ["Ga", 0.8333, 0.5, 0.1755], ["Ga", 0.0, 0.8333, 0.1755], ["Ga", 1.0, 0.3333, 0.1755], ["N", 0.0, 0.5, 0.1899], ["N", 0.1667, 0.8333, 0.1899], ["N", 0.0, 0.0, 0.1899], ["N", 0.1667, 0.3333, 0.1899], ["N", 0.3333, 0.6667, 0.1899], ["N", 0.3333, 0.1667, 0.1899], ["N", 0.5, 0.5, 0.1899], ["N", 0.6667, 0.8333, 0.1899], ["N", 0.5, 0.0, 0.1899], ["N", 0.6667, 0.3333, 0.1899], ["N", 0.8333, 0.6667, 0.1899], ["N", 0.8333, 0.1667, 0.1899], ["Ga", 0.0, 0.5, 0.234], ["Ga", 0.1667, 0.8333, 0.234], ["Ga", 0.0, 0.0, 0.234], ["Ga", 0.1667, 0.3333, 0.234], ["Ga", 0.3333, 0.6667, 0.234], ["Ga", 0.3333, 0.1667, 0.234], ["Ga", 0.5, 0.5, 0.234], ["Ga", 0.6667, 0.8333, 0.234], ["Ga", 0.5, 0.0, 0.234], ["Ga", 0.6667, 0.3333, 0.234], ["Ga", 0.8333, 0.6667, 0.234], ["Ga", 0.8333, 0.1667, 0.234], ["N", 0.1667, 0.6667, 0.2485], ["N", 0.3333, 1.0, 0.2485], ["N", 0.1667, 0.1667, 0.2485], ["N", 0.3333, 0.5, 0.2485], ["N", 0.5, 0.8333, 0.2485], ["N", 0.5, 0.3333, 0.2485], ["N", 0.6667, 0.6667, 0.2485], ["N", 0.8333, 1.0, 0.2485], ["N", 0.6667, 0.1667, 0.2485], ["N", 0.8333, 0.5, 0.2485], ["N", 0.0, 0.8333, 0.2485], ["N", 1.0, 0.3333, 0.2485], ["H", 0.3333, 1.0, 0.2714], ["H", 0.1667, 0.1667, 0.2714], ["H", 0.3333, 0.5, 0.2714], ["H", 0.5, 0.8333, 0.2714], ["H", 0.6667, 0.6667, 0.2714], ["H", 0.6667, 0.1667, 0.2714], ["H", 0.8333, 0.5, 0.2714], ["H", 0.0, 0.8333, 0.2714], ["H", 1.0, 0.3333, 0.2714], ["O", 0.7444, 0.0578, 0.9028], ["O", 0.6041, 0.0975, 0.8481], ["O", 0.1621, 0.4843, 0.7237], ["Zr", 0.4047, 0.8338, 0.7615], ["Sc", 0.5299, 0.935, 0.8843], ["Zr", 0.6733, 0.6844, 0.8776], ["O", 0.3388, 0.0701, 0.8348], ["O", 0.9765, 0.4199, 0.8466], ["Sc", 0.1367, 0.1057, 0.7501], ["O", 0.005, 0.4798, 0.675], ["O", 0.9166, 0.5745, 0.7922], ["O", 0.8667, 0.8673, 0.898], ["Sc", 0.7507, 0.5029, 0.704], ["Sc", 0.8067, 0.0624, 0.7477], ["O", 0.3123, 0.2665, 0.9028], ["O", 0.572, 0.5906, 0.8392], ["O", 0.6837, 0.3431, 0.6745], ["Zr", 0.2451, 0.3838, 0.8814], ["O", 0.2184, 0.8214, 0.7798], ["O", 0.0702, 0.9694, 0.7872], ["O", 0.0158, 0.6503, 0.9022], ["O", 0.1647, 0.9721, 0.9076], ["O", 0.1523, 0.8034, 0.6741], ["O", 0.6216, 0.5367, 0.7319], ["Sc", 0.1203, 0.5855, 0.8659], ["O", 0.3305, 0.1304, 0.7359], ["O", 0.3228, 0.6484, 0.9595], ["Sc", 0.1567, 0.1281, 0.9318], ["Sc", 0.3054, 0.8861, 0.8222], ["Sc", 0.9987, 0.2945, 0.699], ["O", 0.3083, 0.1194, 0.672], ["O", 0.9936, 0.012, 0.6703], ["O", 0.3192, 0.3669, 0.7343], ["Zr", 0.8388, 0.5261, 0.9297], ["O", 0.1466, 0.308, 0.9579], ["O", 0.8348, 0.1663, 0.9581], ["Sc", 0.7839, 0.2813, 0.8638], ["Zr", 0.4404, 0.6486, 0.8205], ["Sc", 0.5145, 0.8434, 0.6963], ["O", 0.6762, 0.3657, 0.8436], ["O", 0.6693, 0.3463, 0.9542], ["O", 0.3285, 0.1564, 0.956], ["Sc", 0.2068, 0.1358, 0.8184], ["Zr", 0.8326, 0.3889, 0.7668], ["Sc", 0.1265, 0.6358, 0.7014], ["O", 0.5757, 0.8154, 0.7876], ["O", 0.8499, 0.0428, 0.7916], ["O", 0.4592, 0.6873, 0.7305], ["O", 0.8507, 0.6556, 0.9597], ["O", 0.1434, 0.7693, 0.8499], ["O", 0.4933, 0.4953, 0.6731], ["O", 0.1987, 0.8295, 0.9589], ["O", 0.7695, 0.8636, 0.7352], ["Zr", 0.3472, 0.495, 0.6971], ["Zr", 0.879, 0.8683, 0.6974], ["O", 0.5101, 0.0227, 0.9595], ["O", 0.6454, 0.3144, 0.7324], ["Sc", 0.7932, 0.9431, 0.933], ["O", 0.0249, 0.3983, 0.7798], ["O", 0.0317, 0.9847, 0.8476], ["O", 0.2775, 0.5461, 0.8497], ["O", 0.0447, 0.2031, 0.9027], ["Zr", 0.5448, 0.2089, 0.8149], ["Zr", 0.0027, 0.3225, 0.933], ["O", 0.9392, 0.5843, 0.7312], ["Sc", 0.8848, 0.8898, 0.8124], ["Zr", 0.6684, 0.0025, 0.8168], ["Zr", 0.4809, 0.3332, 0.7527], ["Sc", 0.6672, 0.1802, 0.701], ["O", 0.5972, 0.793, 0.9014], ["O", 0.4588, 0.8306, 0.8404], ["O", 0.3371, 0.6638, 0.6753], ["O", 0.3071, 0.8251, 0.722], ["Zr", 0.6199, 0.6863, 0.7577], ["Zr", 0.2275, 0.4499, 0.7649], ["O", 0.4852, 0.9963, 0.7933], ["O", 0.5157, 0.101, 0.904], ["O", 0.1527, 0.4871, 0.9046], ["O", 0.6471, 0.8128, 0.9604], ["Sc", 0.0085, 0.2824, 0.8159], ["O", 0.8361, 0.3411, 0.9088], ["O", 0.8311, 0.6816, 0.6767], ["O", 0.451, 0.524, 0.782], ["O", 0.0642, 0.9065, 0.725], ["O", 0.8218, 0.1739, 0.6749], ["O", 0.7857, 0.7176, 0.7868], ["O", 0.9776, 0.0029, 0.9568], ["O", 0.3022, 0.642, 0.7863], ["Sc", 0.481, 0.6616, 0.9358], ["O", 0.16, 0.2653, 0.8442], ["O", 0.681, 0.8438, 0.6758], ["O", 0.6878, 0.5329, 0.9046], ["O", 0.8466, 0.7025, 0.8513], ["O", 0.1543, 0.2544, 0.7851], ["Sc", 0.7519, 0.5524, 0.8178], ["O", 0.492, 0.5026, 0.9582], ["Zr", 0.2632, 0.979, 0.702], ["Sc", 0.1873, 0.6758, 0.934], ["Sc", 0.4926, 0.3868, 0.9245], ["O", 0.7357, 0.2141, 0.7949], ["O", 0.7387, 0.887, 0.8439], ["Sc", 0.6678, 0.1677, 0.9338], ["O", 0.4997, 0.0076, 0.6763], ["O", 0.3909, 0.234, 0.7922], ["O", 0.9941, 0.1312, 0.727], ["O", 0.1784, 0.3475, 0.6736], ["O", 0.0034, 0.4949, 0.9567], ["O", 0.5977, 0.9875, 0.7318], ["O", 0.6472, 0.3927, 0.7857], ["Sc", 0.9034, 0.0459, 0.8717], ["Sc", 0.3446, 0.9903, 0.9308], ["O", 0.8434, 0.2582, 0.7314], ["Zr", 0.0352, 0.834, 0.8772], ["Sc", 0.0203, 0.7511, 0.7668], ["O", 0.8546, 0.1552, 0.844], ["O", 0.3403, 0.8172, 0.907], ["O", 0.4493, 0.5269, 0.8994]]}, "structure_after_r2scan": {"lattice_angstrom": [[9.567, 5.524, 0.0], [-9.567, 5.524, 0.0], [0.0, 0.0, 44.389]], "sites_fractional": [["Ga", 0.9997, 0.4961, 0.6333], ["Ga", 0.1646, 0.8296, 0.6324], ["Ga", 0.0022, 0.0043, 0.6299], ["Ga", 0.1691, 0.3341, 0.6315], ["Ga", 0.3336, 0.6666, 0.6321], ["Ga", 0.332, 0.1628, 0.6322], ["Ga", 0.5016, 0.4993, 0.6317], ["Ga", 0.6699, 0.8349, 0.6331], ["Ga", 0.4994, 0.0032, 0.6331], ["Ga", 0.6685, 0.3352, 0.6328], ["Ga", 0.8346, 0.6688, 0.633], ["Ga", 0.8308, 0.1652, 0.6331], ["N", 0.1658, 0.6635, 0.6181], ["N", 0.3317, 0.9955, 0.6175], ["N", 0.17, 0.1695, 0.617], ["N", 0.3352, 0.5017, 0.6174], ["N", 0.5017, 0.8353, 0.619], ["N", 0.5, 0.3311, 0.6182], ["N", 0.6685, 0.6677, 0.6181], ["N", 0.8322, 0.0013, 0.6173], ["N", 0.6661, 0.1678, 0.618], ["N", 0.8359, 0.5029, 0.6187], ["N", 0.0003, 0.8336, 0.6178], ["N", 0.9993, 0.3306, 0.618], ["Ga", 0.1665, 0.6661, 0.574], ["Ga", 0.3333, 0.9992, 0.5738], ["Ga", 0.1676, 0.1675, 0.5734], ["Ga", 0.3336, 0.5004, 0.5736], ["Ga", 0.5005, 0.834, 0.5744], ["Ga", 0.5, 0.3328, 0.574], ["Ga", 0.6672, 0.6672, 0.574], ["Ga", 0.8326, 0.0004, 0.5736], ["Ga", 0.6666, 0.1667, 0.574], ["Ga", 0.8339, 0.5007, 0.5742], ["Ga", 1.0, 0.8329, 0.5737], ["Ga", 0.9997, 0.3328, 0.574], ["N", 0.0, 0.5, 0.5592], ["N", 0.1667, 0.8333, 0.5592], ["N", 0.0, 0.0, 0.5592], ["N", 0.1667, 0.3333, 0.5592], ["N", 0.3333, 0.6667, 0.5592], ["N", 0.3333, 0.1667, 0.5592], ["N", 0.5, 0.5, 0.5592], ["N", 0.6667, 0.8333, 0.5592], ["N", 0.5, 0.0, 0.5592], ["N", 0.6667, 0.3333, 0.5592], ["N", 0.8333, 0.6667, 0.5592], ["N", 0.8333, 0.1667, 0.5592], ["Ga", 0.0, 0.5, 0.5151], ["Ga", 0.1667, 0.8333, 0.5151], ["Ga", 0.0, 0.0, 0.5151], ["Ga", 0.1667, 0.3333, 0.5151], ["Ga", 0.3333, 0.6667, 0.5151], ["Ga", 0.3333, 0.1667, 0.5151], ["Ga", 0.5, 0.5, 0.5151], ["Ga", 0.6667, 0.8333, 0.5151], ["Ga", 0.5, 0.0, 0.5151], ["Ga", 0.6667, 0.3333, 0.5151], ["Ga", 0.8333, 0.6667, 0.5151], ["Ga", 0.8333, 0.1667, 0.5151], ["N", 0.1667, 0.6667, 0.5006], ["N", 0.3333, 1.0, 0.5006], ["N", 0.1667, 0.1667, 0.5006], ["N", 0.3333, 0.5, 0.5006], ["N", 0.5, 0.8333, 0.5006], ["N", 0.5, 0.3333, 0.5006], ["N", 0.6667, 0.6667, 0.5006], ["N", 0.8333, 1.0, 0.5006], ["N", 0.6667, 0.1667, 0.5006], ["N", 0.8333, 0.5, 0.5006], ["N", 0.0, 0.8333, 0.5006], ["N", 1.0, 0.3333, 0.5006], ["Ga", 0.1667, 0.6667, 0.4566], ["Ga", 0.3333, 1.0, 0.4566], ["Ga", 0.1667, 0.1667, 0.4566], ["Ga", 0.3333, 0.5, 0.4566], ["Ga", 0.5, 0.8333, 0.4566], ["Ga", 0.5, 0.3333, 0.4566], ["Ga", 0.6667, 0.6667, 0.4566], ["Ga", 0.8333, 1.0, 0.4566], ["Ga", 0.6667, 0.1667, 0.4566], ["Ga", 0.8333, 0.5, 0.4566], ["Ga", 0.0, 0.8333, 0.4566], ["Ga", 1.0, 0.3333, 0.4566], ["N", 0.0, 0.5, 0.4421], ["N", 0.1667, 0.8333, 0.4421], ["N", 0.0, 0.0, 0.4421], ["N", 0.1667, 0.3333, 0.4421], ["N", 0.3333, 0.6667, 0.4421], ["N", 0.3333, 0.1667, 0.4421], ["N", 0.5, 0.5, 0.4421], ["N", 0.6667, 0.8333, 0.4421], ["N", 0.5, 0.0, 0.4421], ["N", 0.6667, 0.3333, 0.4421], ["N", 0.8333, 0.6667, 0.4421], ["N", 0.8333, 0.1667, 0.4421], ["Ga", 0.0, 0.5, 0.398], ["Ga", 0.1667, 0.8333, 0.398], ["Ga", 0.0, 0.0, 0.398], ["Ga", 0.1667, 0.3333, 0.398], ["Ga", 0.3333, 0.6667, 0.398], ["Ga", 0.3333, 0.1667, 0.398], ["Ga", 0.5, 0.5, 0.398], ["Ga", 0.6667, 0.8333, 0.398], ["Ga", 0.5, 0.0, 0.398], ["Ga", 0.6667, 0.3333, 0.398], ["Ga", 0.8333, 0.6667, 0.398], ["Ga", 0.8333, 0.1667, 0.398], ["N", 0.1667, 0.6667, 0.3836], ["N", 0.3333, 1.0, 0.3836], ["N", 0.1667, 0.1667, 0.3836], ["N", 0.3333, 0.5, 0.3836], ["N", 0.5, 0.8333, 0.3836], ["N", 0.5, 0.3333, 0.3836], ["N", 0.6667, 0.6667, 0.3836], ["N", 0.8333, 1.0, 0.3836], ["N", 0.6667, 0.1667, 0.3836], ["N", 0.8333, 0.5, 0.3836], ["N", 0.0, 0.8333, 0.3836], ["N", 1.0, 0.3333, 0.3836], ["H", 0.3333, 1.0, 0.3606], ["H", 0.1667, 0.1667, 0.3606], ["H", 0.3333, 0.5, 0.3606], ["H", 0.5, 0.8333, 0.3606], ["H", 0.6667, 0.6667, 0.3606], ["H", 0.6667, 0.1667, 0.3606], ["H", 0.8333, 0.5, 0.3606], ["H", 0.0, 0.8333, 0.3606], ["H", 1.0, 0.3333, 0.3606], ["Ga", 0.9998, 0.5006, 0.0], ["Ga", 0.1692, 0.8353, 0.9997], ["Ga", 0.9965, 0.9997, 0.9983], ["Ga", 0.1674, 0.3321, 0.9996], ["Ga", 0.3314, 0.6655, 0.0014], ["Ga", 0.3331, 0.1646, 0.9986], ["Ga", 0.4999, 0.5009, 1.0], ["Ga", 0.6639, 0.831, 0.0017], ["Ga", 0.5, 0.0011, 0.0], ["Ga", 0.6656, 0.3366, 0.9976], ["Ga", 0.8356, 0.6686, 0.0001], ["Ga", 0.8332, 0.1664, 0.0004], ["N", 0.1645, 0.666, 0.0146], ["N", 0.3343, 0.0014, 0.0147], ["N", 0.166, 0.1647, 0.0135], ["N", 0.3325, 0.4984, 0.0146], ["N", 0.498, 0.8337, 0.0149], ["N", 0.4994, 0.333, 0.0132], ["N", 0.6674, 0.6655, 0.0148], ["N", 0.8315, 0.9997, 0.0145], ["N", 0.6683, 0.1713, 0.0136], ["N", 0.8324, 0.4985, 0.0139], ["N", 0.0023, 0.8367, 0.0137], ["N", 0.0007, 0.3339, 0.014], ["Ga", 0.1661, 0.6667, 0.0585], ["Ga", 0.3334, 0.0004, 0.0583], ["Ga", 0.1667, 0.1661, 0.0578], ["Ga", 0.3331, 0.4994, 0.0585], ["Ga", 0.4996, 0.8338, 0.0587], ["Ga", 0.5, 0.3329, 0.0577], ["Ga", 0.6669, 0.6662, 0.0586], ["Ga", 0.8337, 0.0002, 0.0585], ["Ga", 0.6669, 0.1679, 0.0579], ["Ga", 0.8328, 0.4992, 0.0581], ["Ga", 0.0007, 0.8343, 0.0579], ["Ga", 0.0004, 0.3337, 0.0582], ["N", 0.0, 0.5, 0.0729], ["N", 0.1667, 0.8333, 0.0729], ["N", 0.0, 0.0, 0.0729], ["N", 0.1667, 0.3333, 0.0729], ["N", 0.3333, 0.6667, 0.0729], ["N", 0.3333, 0.1667, 0.0729], ["N", 0.5, 0.5, 0.0729], ["N", 0.6667, 0.8333, 0.0729], ["N", 0.5, 0.0, 0.0729], ["N", 0.6667, 0.3333, 0.0729], ["N", 0.8333, 0.6667, 0.0729], ["N", 0.8333, 0.1667, 0.0729], ["Ga", 0.0, 0.5, 0.117], ["Ga", 0.1667, 0.8333, 0.117], ["Ga", 0.0, 0.0, 0.117], ["Ga", 0.1667, 0.3333, 0.117], ["Ga", 0.3333, 0.6667, 0.117], ["Ga", 0.3333, 0.1667, 0.117], ["Ga", 0.5, 0.5, 0.117], ["Ga", 0.6667, 0.8333, 0.117], ["Ga", 0.5, 0.0, 0.117], ["Ga", 0.6667, 0.3333, 0.117], ["Ga", 0.8333, 0.6667, 0.117], ["Ga", 0.8333, 0.1667, 0.117], ["N", 0.1667, 0.6667, 0.1314], ["N", 0.3333, 1.0, 0.1314], ["N", 0.1667, 0.1667, 0.1314], ["N", 0.3333, 0.5, 0.1314], ["N", 0.5, 0.8333, 0.1314], ["N", 0.5, 0.3333, 0.1314], ["N", 0.6667, 0.6667, 0.1314], ["N", 0.8333, 1.0, 0.1314], ["N", 0.6667, 0.1667, 0.1314], ["N", 0.8333, 0.5, 0.1314], ["N", 0.0, 0.8333, 0.1314], ["N", 1.0, 0.3333, 0.1314], ["Ga", 0.1667, 0.6667, 0.1755], ["Ga", 0.3333, 1.0, 0.1755], ["Ga", 0.1667, 0.1667, 0.1755], ["Ga", 0.3333, 0.5, 0.1755], ["Ga", 0.5, 0.8333, 0.1755], ["Ga", 0.5, 0.3333, 0.1755], ["Ga", 0.6667, 0.6667, 0.1755], ["Ga", 0.8333, 1.0, 0.1755], ["Ga", 0.6667, 0.1667, 0.1755], ["Ga", 0.8333, 0.5, 0.1755], ["Ga", 0.0, 0.8333, 0.1755], ["Ga", 1.0, 0.3333, 0.1755], ["N", 0.0, 0.5, 0.1899], ["N", 0.1667, 0.8333, 0.1899], ["N", 0.0, 0.0, 0.1899], ["N", 0.1667, 0.3333, 0.1899], ["N", 0.3333, 0.6667, 0.1899], ["N", 0.3333, 0.1667, 0.1899], ["N", 0.5, 0.5, 0.1899], ["N", 0.6667, 0.8333, 0.1899], ["N", 0.5, 0.0, 0.1899], ["N", 0.6667, 0.3333, 0.1899], ["N", 0.8333, 0.6667, 0.1899], ["N", 0.8333, 0.1667, 0.1899], ["Ga", 0.0, 0.5, 0.234], ["Ga", 0.1667, 0.8333, 0.234], ["Ga", 0.0, 0.0, 0.234], ["Ga", 0.1667, 0.3333, 0.234], ["Ga", 0.3333, 0.6667, 0.234], ["Ga", 0.3333, 0.1667, 0.234], ["Ga", 0.5, 0.5, 0.234], ["Ga", 0.6667, 0.8333, 0.234], ["Ga", 0.5, 0.0, 0.234], ["Ga", 0.6667, 0.3333, 0.234], ["Ga", 0.8333, 0.6667, 0.234], ["Ga", 0.8333, 0.1667, 0.234], ["N", 0.1667, 0.6667, 0.2485], ["N", 0.3333, 1.0, 0.2485], ["N", 0.1667, 0.1667, 0.2485], ["N", 0.3333, 0.5, 0.2485], ["N", 0.5, 0.8333, 0.2485], ["N", 0.5, 0.3333, 0.2485], ["N", 0.6667, 0.6667, 0.2485], ["N", 0.8333, 1.0, 0.2485], ["N", 0.6667, 0.1667, 0.2485], ["N", 0.8333, 0.5, 0.2485], ["N", 0.0, 0.8333, 0.2485], ["N", 1.0, 0.3333, 0.2485], ["H", 0.3333, 1.0, 0.2714], ["H", 0.1667, 0.1667, 0.2714], ["H", 0.3333, 0.5, 0.2714], ["H", 0.5, 0.8333, 0.2714], ["H", 0.6667, 0.6667, 0.2714], ["H", 0.6667, 0.1667, 0.2714], ["H", 0.8333, 0.5, 0.2714], ["H", 0.0, 0.8333, 0.2714], ["H", 1.0, 0.3333, 0.2714], ["O", 0.7535, 0.0703, 0.9012], ["O", 0.6126, 0.1003, 0.8478], ["O", 0.1617, 0.4874, 0.7234], ["Zr", 0.4019, 0.8354, 0.7613], ["Sc", 0.5317, 0.9379, 0.8832], ["Zr", 0.6744, 0.6924, 0.8773], ["O", 0.3449, 0.0764, 0.8347], ["O", 0.9749, 0.4391, 0.8491], ["Sc", 0.1351, 0.1075, 0.7511], ["O", 0.0057, 0.4843, 0.6749], ["O", 0.9188, 0.5773, 0.7923], ["O", 0.868, 0.8747, 0.8978], ["Sc", 0.7501, 0.5035, 0.7042], ["Sc", 0.8082, 0.0675, 0.7472], ["O", 0.3194, 0.2754, 0.9047], ["O", 0.5686, 0.6004, 0.8394], ["O", 0.6839, 0.3451, 0.6742], ["Zr", 0.2543, 0.3924, 0.8831], ["O", 0.2172, 0.8246, 0.7792], ["O", 0.0712, 0.9715, 0.788], ["O", 0.0188, 0.6594, 0.9029], ["O", 0.1673, 0.9802, 0.9077], ["O", 0.1518, 0.8063, 0.6741], ["O", 0.6245, 0.5437, 0.7319], ["Sc", 0.126, 0.6019, 0.8677], ["O", 0.3274, 0.1343, 0.7359], ["O", 0.3261, 0.6537, 0.9599], ["Sc", 0.1594, 0.134, 0.9324], ["Sc", 0.3037, 0.8901, 0.8219], ["Sc", 0.0006, 0.2988, 0.6989], ["O", 0.3087, 0.1211, 0.6721], ["O", 0.992, 0.0103, 0.6707], ["O", 0.322, 0.373, 0.7339], ["Zr", 0.8425, 0.5323, 0.9293], ["O", 0.1463, 0.3121, 0.958], ["O", 0.8348, 0.1686, 0.9577], ["Sc", 0.7857, 0.2836, 0.8641], ["Zr", 0.4338, 0.6502, 0.8198], ["Sc", 0.515, 0.8471, 0.6964], ["O", 0.6793, 0.3674, 0.843], ["O", 0.6669, 0.35, 0.9539], ["O", 0.3286, 0.1573, 0.9565], ["Sc", 0.2107, 0.1428, 0.8186], ["Zr", 0.8343, 0.3895, 0.767], ["Sc", 0.1229, 0.6387, 0.7019], ["O", 0.5679, 0.8133, 0.788], ["O", 0.8363, 0.0246, 0.7894], ["O", 0.4595, 0.6913, 0.7304], ["O", 0.851, 0.6585, 0.9597], ["O", 0.1428, 0.7792, 0.8503], ["O", 0.4942, 0.4987, 0.6729], ["O", 0.2005, 0.8348, 0.959], ["O", 0.7676, 0.8663, 0.7344], ["Zr", 0.3492, 0.5001, 0.6968], ["Zr", 0.873, 0.8643, 0.6969], ["O", 0.5115, 0.0258, 0.9593], ["O", 0.6449, 0.3184, 0.732], ["Sc", 0.7958, 0.9505, 0.9326], ["O", 0.024, 0.3981, 0.7812], ["O", 0.0331, 0.9931, 0.8478], ["O", 0.2564, 0.5357, 0.8463], ["O", 0.0505, 0.2117, 0.9027], ["Zr", 0.5471, 0.2107, 0.8142], ["Zr", 0.0039, 0.3273, 0.9326], ["O", 0.9407, 0.5896, 0.7311], ["Sc", 0.8856, 0.8934, 0.8127], ["Zr", 0.6713, 0.0069, 0.815], ["Zr", 0.4822, 0.3375, 0.7526], ["Sc", 0.6672, 0.1828, 0.7008], ["O", 0.6002, 0.803, 0.9018], ["O", 0.4487, 0.8276, 0.8411], ["O", 0.3407, 0.6684, 0.6748], ["O", 0.3096, 0.8307, 0.7213], ["Zr", 0.6207, 0.6907, 0.758], ["Zr", 0.2264, 0.4501, 0.7642], ["O", 0.4828, 0.996, 0.7935], ["O", 0.5178, 0.103, 0.9037], ["O", 0.1584, 0.4955, 0.9053], ["O", 0.6512, 0.8188, 0.9604], ["Sc", 0.0485, 0.3345, 0.8225], ["O", 0.8373, 0.3465, 0.9093], ["O", 0.8297, 0.6805, 0.6762], ["O", 0.4508, 0.5275, 0.7818], ["O", 0.0609, 0.9081, 0.7255], ["O", 0.824, 0.1772, 0.6748], ["O", 0.788, 0.7208, 0.7866], ["O", 0.9784, 0.0073, 0.9568], ["O", 0.2971, 0.6417, 0.7852], ["Sc", 0.4848, 0.6692, 0.9362], ["O", 0.1795, 0.2738, 0.8463], ["O", 0.6803, 0.8442, 0.6752], ["O", 0.6923, 0.5399, 0.9041], ["O", 0.8458, 0.7113, 0.8506], ["O", 0.1607, 0.2613, 0.7864], ["Sc", 0.7566, 0.5554, 0.8175], ["O", 0.4948, 0.5089, 0.9583], ["Zr", 0.2587, 0.9815, 0.7025], ["Sc", 0.1893, 0.6804, 0.9347], ["Sc", 0.5011, 0.3943, 0.9252], ["O", 0.7278, 0.2098, 0.7926], ["O", 0.7397, 0.8993, 0.8445], ["Sc", 0.6684, 0.1727, 0.9337], ["O", 0.5052, 0.0111, 0.6756], ["O", 0.3936, 0.2362, 0.7917], ["O", 0.9992, 0.1415, 0.7277], ["O", 0.1801, 0.3524, 0.6733], ["O", 0.0052, 0.4992, 0.9568], ["O", 0.5988, 0.9922, 0.7316], ["O", 0.6501, 0.3975, 0.7856], ["Sc", 0.9047, 0.057, 0.8709], ["Sc", 0.3454, 0.9941, 0.9304], ["O", 0.8451, 0.2652, 0.7308], ["Zr", 0.0344, 0.8439, 0.8776], ["Sc", 0.0179, 0.7551, 0.7668], ["O", 0.8764, 0.1767, 0.8413], ["O", 0.3384, 0.8187, 0.9065], ["O", 0.4557, 0.5372, 0.899]]}, "definitions": "The barrier for holes is the channel's valence edge less the insulator's, and that for electrons is the insulator's conduction edge less the channel's. By our own rule, the glass's valence edge passes over one filled level for every 20 anions, which in oxides usually puts it 0.2 to 0.7 eV under the highest, and with nitrogen can put it further. Its conduction edge passes over up to as many empty levels that are spread over fewer than ten atoms.", "run_times": ["r²SCAN and HSE06 on the channel's crystal (4 atoms): 11 s on 16 vCPUs (Intel Xeon).", "melt, quench and vibrations of the glass with PET-MAD, 6 runs (108 atoms): 1,836 to 2,384 s each on 4 vCPUs (AMD EPYC).", "r²SCAN relaxation of the glass in the DFT code, 6 runs (108 atoms): 117 to 609 s each on 16 vCPUs (AMD EPYC, Intel Xeon).", "levels of the glass in the DFT code, once with HSE06 and twice with dielectric-dependent PBE0, 6 runs (108 atoms): 247 to 283 s each on 16 vCPUs (AMD EPYC).", "melt and quench of the insulator on the channel with PET-MAD, 10 runs (285 atoms): 759 to 3,774 s each on 16 vCPUs (AMD EPYC, Intel Xeon).", "r²SCAN relaxation of the stack in the DFT code, 10 runs (375 atoms): 328 to 643 s each on 16 vCPUs (AMD EPYC, Intel Xeon)."]}